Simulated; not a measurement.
{"formula": "Ba2PtSe", "space_group": "R-3m", "property": "Bader charges", "method": {"name": "r²SCAN+rVV10, with Bader's analysis of the density", "program": "our DFT code", "known_error": "In our tests on over 100 crystals, our DFT code's and VASP's mean charges of an element differed by 0.01 e in the median, and by about 0.3 e at most, in perchlorates, where our DFT code's match a calculation with all the electrons."}, "notes": ["A Bader charge is not an oxidation state: in a salt it's usually smaller, and in an alloy it also counts how the atoms share the space.", "Our own script averages the atoms' charges, and gives any maximum of the density on a bond between two like atoms of a non-metal or metalloid to those atoms.", "The values leave out spin–orbit coupling.", "The remaining notes are on the crystal's structure and ground state.", "The gap in r²SCAN+rVV10 is typically 20 to 30% too narrow, by our tests.", "With spin–orbit coupling a gap in r²SCAN+rVV10 is usually too narrow, so it needn't be nearer the real one than the gap without."], "structure": {"cell": {"a": 4.576, "c": 22.528}, "sites": [["Ba", "6c", 0, 0, 0.2526], ["Pt", "3a", 0, 0, 0], ["Se", "3b", 0, 0, 0.5]], "relaxed_in": "r²SCAN+rVV10", "starting_structure": "a calculated one from the Alexandria database"}, "values": {"mean_charges_e": {"Ba": 1.37, "Pt": -1.35, "Se": -1.39}, "mean_basin_volumes_Å3": {"Ba": 27.4, "Pt": 40.2, "Se": 41.2}}, "ground_state": {"method": "r²SCAN+rVV10", "program": "our DFT code", "energy_above_hull_meV_per_atom": 98, "magnetic_order": "none"}, "run_times": {"this_property": ["Our DFT code, r²SCAN+rVV10 single point with Bader charges (4 atoms, 256 k-points): 11 s on 4 vCPUs (AMD EPYC)."]}}